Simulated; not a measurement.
{"property": "capture of carriers at a defect's level", "host": "wurtzite ZnO", "formula": "ZnO", "space_group": "P6_3mc", "defect": "Ag on a site of Zn next to N on a site of O", "symbol": "Ag_Zn–N_O", "level": "(+2/+1)", "series": ["Capture at the levels of Ag_Zn–N_O in wurtzite ZnO", "Capture at the (+2/+1) level of Ag_Zn in wurtzite ZnO, alone and with a neighbouring defect", "Capture at the (+2/+1) level of N_O in wurtzite ZnO, alone and with a neighbouring defect"], "method": "Every value is calculated by DFT, and not measured, in our plane-wave PAW DFT code. Each is under its method's name: the screened hybrid HSE06; DD-r²SCAN, which is r²SCAN with a share of 1/ε∞ = 0.229 of unscreened exact exchange; the middle-range hybrid HISS; or plain r²SCAN, whose gap is too narrow. The cell has 140 sites, on r²SCAN's lattice, with one mean-value k-point and smooth cutoffs centred on 510 eV (HSE06 and HISS) and 540 eV (DD-r²SCAN and r²SCAN). Each charge's start came from a search of many sites, shapes and spins in r²SCAN and HSE06, on an earlier build. HSE06 relaxed those starts. To find two states that a downhill path joins, one charge's structure is then given the other charge and relaxed. Each method relaxed both states at those spins, and followed each along the line through the minima, with closed shells kept unpolarised. Lower electronic states were searched for at both minima's structures, and not at the other points. The points take a looser SCF tolerance than the default, which moved a test's energy by under 0.2 meV. Where the carrier leaves its orbital on the defect, the difference of the two curves is extended as a straight line. Levels have Kumagai and Oba's correction (Phys. Rev. B 89, 195205), and count from that method's own band edges. The ions beyond the cell are added, as a second vibration that a point charge displaces, to the relaxation energies, Huang–Rhys factors, light, barriers and cross-sections. Cross-sections follow Alkauskas, Yan and Van de Walle (Phys. Rev. B 90, 075202), on each method's anharmonic curves. All take HSE06's electron–phonon coupling with the bands within 26 meV of the edge, uncorrected for the cell's charge, and a point charge's Sommerfeld factor at HSE06's harmonic mean mass. That analysis is by our own code. There is no spin–orbit coupling, dispersion term, vibrational entropy or narrowing of the gap by vibrations.", "lab_check": {"result": "This kind missed most of the marks that were set before it was compared with measurements. Only its levels passed. The figures are HSE06's, mostly for Si, Ge and GaN, and no gate oxide or silicon nitride was checked.", "levels": "Passed in HSE06 and DD-r²SCAN, and missed in the other two. 55 of 57 were found, and missed by 0.13 eV on average (10% of the gap), and by up to 0.67. DD-r²SCAN's missed by 0.13, HISS's by 0.18 and r²SCAN's by 0.28. Differences within a host missed by 0.14 eV, which is 90% of their mean size, though those over 0.2 eV had the right sign in 93% of pairs. The only three in oxides (Ga₂O₃ and ZnO) were all about 0.4 eV too shallow (34 to 71% of their depth). HSE06's gaps of GaN and AlN are 8% too narrow, and the other hybrids' 5 to 16% too wide. Oxides' gaps may be further off.", "relaxation_energies": "Missed. 20 were too large by 0.17 eV on average (53% of the measured mean), as an offset and not a factor, and the other hybrids' were larger still. In GaN about 0.07 eV of that comes from how the measured ones are defined. Changes within a host were good to 28%, and those over 0.1 eV had the right sign in 96% of pairs. Ten phonon energies were 37% too low, largely as they leave out the ions beyond the cell.", "light": "Missed. All 16 energies were too low, by 0.45 eV on average (17%; DD-r²SCAN's missed by 12% and HISS's by 11%) and by up to 1.3 in ZnO, though changes over 0.2 eV within a host all had the right sign. Ten widths in GaN were within 11% on average, but their order was unreliable.", "cross_sections": "Missed badly. 30 of 44 got a value. The 16 that release under three times their relaxation energy were off by a median factor of 10, and by up to 10⁵. The other 14 were off by a median factor of about 6,000, and by up to 10¹⁰ or more, nearly all too low, as were all 7 at attractive centres.", "barriers": "Missed. The cross-sections' own had a value for only 11, which missed by 0.02 eV on average, or as much as their size. Of the 16 classical barriers on the curves, 8 were under 0.1 eV, and the rest were 0.12 to 2.3 eV. So a high barrier or a small cross-section here doesn't show that the real capture is slow."}, "known_error": "A random sample, of 69 levels of 25 defects, was repeated in HSE06 in a cell about twice as large, at one k-point. In gaps over 2 eV the levels moved by 0.3% of the gap on average, the relaxation energies by 1.5% of their mean and the barriers by 5% of theirs. In narrower gaps those were 1.3%, 7% and 27%, the last mostly in a few cases. Cross-sections typically moved under twofold, but at worst by over 10⁵ (in Ge). By the later, fuller set of those repeats, about one in nine distances between the minima, and one in seven Huang–Rhys factors, moved by 10% or more. Searching 26 crossings in all coordinates changed their barriers by about 20% of their mean, and lowered 5 by over 0.1 eV. In a small cell, VASP's HSE06 repeated 172 sums of the two relaxation energies to 0.3% of their mean in the wider gaps, and to 0.5% in the narrower. In one more it ended in another electronic state, and was 55% higher. A barrier that rests on an extended curve is rough. Searching 61 defects again, with three times the random moves, found a lower state at 7 of their 183 stable charges (4%).", "definitions": "Q is the mass-weighted distance along the straight line from the higher charge's minimum (x = 0) to the lower's (x = 1). A charge's relaxation energy is its energy at the other's structure above its own minimum. Its phonon energy is from the cell's curvature along Q about that minimum, and its Huang–Rhys factor counts the phonons in its relaxation. A barrier on the curves is the least classical energy at which the two states meet, with the carrier at its band's edge. Tunnelling or a crossing off the line can make a real activation energy far lower, and a repulsive centre's field adds to it. Marcus's is (released − λ)²/4λ, for the mean relaxation energy λ, where the two are within twofold. A capture is inverted if it releases more than the final charge's relaxation energy. Light's energies are vertical ones, between the level and that band's edge. They're given where they lie in the gap and both charges keep the carrier on the defect, and don't show that it glows. A width is at half height, for a Gaussian. It takes one vibration along the line for all those in the cell, and so is narrower than they would give wherever soft and stiff ones both take part. A cross-section is for direct capture by many phonons alone, into one final structure, and is the coefficient over √(3kT/m), with the density-of-states mass. It leaves out capture through excited or hydrogen-like states, other vibrations, Auger capture and light, so a real one can be far larger. The carrier is taken to be in its band, though many oxides trap holes by themselves. A host's atom between the sites, with an empty site beside it, has sometimes just swung aside by about 1 Å, with its bonds whole. A small v is a vacancy.", "notes_with_values_in_HSE06_unless_they_name_another_method": ["Some of these results are doubtful; see the notes after them."], "band_gap_eV": {"HSE06": 2.54, "DD-r²SCAN": 3.35, "HISS": 3.46, "r²SCAN": 1.26}, "level_above_valence_band_eV": {"HSE06": 1.3, "DD-r²SCAN": 1.82, "HISS": 1.99, "r²SCAN": 0.24}, "distance_between_the_minima_u½Å": {"HSE06": 5.88, "DD-r²SCAN": 6.09, "HISS": 5.95, "r²SCAN": 5.74}, "longest_move_of_an_atom_Å": {"HSE06": 0.4, "DD-r²SCAN": 0.39, "HISS": 0.37, "r²SCAN": 0.4}, "part_of_each_relaxation_energy_from_ions_beyond_the_cell_eV": 0.21, "states": [{"charge": 2, "net_spin_μB": 2, "structure_in_HSE06": "One Ag lies 0.78 Å from a 4-fold site of Zn, with 1 N at 2.13 Å, 4 O at 2.25 to 2.82 Å and 1 Zn at 2.88 Å. One N lies 0.85 Å from a 4-fold site of O, with 1 O at 1.25 Å, 1 Zn at 2.05 Å and 1 Ag at 2.13 Å. A 4-fold site of O is empty, 1.47 Å from the Ag and 2.40 Å from the N. Those two atoms are 2.13 Å apart. Of the host's other atoms, these have drawn apart: Zn–O from 1.97 to 2.81 Å.", "relaxation_energy_eV": {"HSE06": 0.95, "DD-r²SCAN": 1.01, "HISS": 1.08, "r²SCAN": 0.72}, "phonon_energy_meV": {"HSE06": 13, "DD-r²SCAN": 13, "HISS": 14, "r²SCAN": 11}, "Huang_Rhys_factor": {"HSE06": 61.0, "DD-r²SCAN": 65.0, "HISS": 67.0, "r²SCAN": 49.0}}, {"charge": 1, "net_spin_μB": 1, "structure_in_HSE06": "One Ag lies 0.82 Å from a 4-fold site of Zn, with 1 N at 2.12 Å, 4 O at 2.33 to 2.71 Å and 3 Zn at 2.71 to 2.80 Å. One N lies 0.79 Å from a 4-fold site of O, with 1 O at 1.26 Å, 1 Zn at 1.99 Å and 1 Ag at 2.12 Å. A 4-fold site of O is empty, 1.27 Å from the Ag and 2.50 Å from the N. Those two atoms are 2.12 Å apart. Of the host's other atoms, these have drawn apart: Zn–O from 1.97 to 2.93 Å.", "relaxation_energy_eV": {"HSE06": 0.98, "DD-r²SCAN": 1.01, "HISS": 1.04, "r²SCAN": 0.87}, "phonon_energy_meV": {"HSE06": 17, "DD-r²SCAN": 17, "HISS": 17, "r²SCAN": 17}, "Huang_Rhys_factor": {"HSE06": 48.0, "DD-r²SCAN": 51.0, "HISS": 51.0, "r²SCAN": 42.0}}], "electron_capture": {"reaction": "Ag_Zn–N_O(+2) + e⁻ → Ag_Zn–N_O(+1)", "centre": "attractive", "energy_released_eV": {"HSE06": 1.24, "DD-r²SCAN": 1.53, "HISS": 1.47, "r²SCAN": 1.02}, "barrier_rests_on_an_extended_curve_in": "HSE06, DD-r²SCAN, HISS and r²SCAN", "barrier_on_the_curves_eV": {"HSE06": 0.02, "DD-r²SCAN": 0.09, "HISS": 0.06, "r²SCAN": 0.01}, "Marcus's_barrier_eV": {"HSE06": 0.02, "DD-r²SCAN": 0.07, "HISS": 0.04, "r²SCAN": 0.02}, "emitted_light_eV": {"HSE06": 0.27, "DD-r²SCAN": 0.52, "HISS": 0.43, "r²SCAN": 0.15}, "its_width_at_0_K_eV": {"DD-r²SCAN": 0.35}, "absorbed_light_that_frees_the_carrier_eV": {"HSE06": 2.19, "DD-r²SCAN": 2.53, "HISS": 2.54}, "doubts_on_the_cross_section": "A value over 1.7e-13 cm² passes what s-wave scattering allows at 300 K, so it only shows that the capture is very fast.", "direct_multiphonon_cross_section_at_300_K_cm²": {"HSE06": 1.6e-12, "DD-r²SCAN": 2.7e-13, "HISS": 5.9e-13, "r²SCAN": 2.5e-12}, "its_range_among_the_hybrids_in_decades": 0.8, "in_HSE06": {"coupling_eV_per_u½Å": 0.061, "coupling_taken_at": "Ag_Zn–N_O(+1)", "Sommerfeld_factor_at_300_K": 18.0, "coefficient_at_300_K_cm³_per_s": 3.8e-05, "cross_section_cm²": {"150 K": 2.5e-12, "450 K": 1.2e-12}, "its_activation_energy_near_300_K_eV": -0.02}}, "hole_capture": {"reaction": "Ag_Zn–N_O(+1) + h⁺ → Ag_Zn–N_O(+2)", "centre": "repulsive", "energy_released_eV": {"HSE06": 1.3, "DD-r²SCAN": 1.82, "HISS": 1.99, "r²SCAN": 0.24}, "barrier_on_the_curves_eV": {"HSE06": 0.04}, "Marcus's_barrier_eV": {"HSE06": 0.03, "DD-r²SCAN": 0.17, "HISS": 0.21, "r²SCAN": 0.1}, "emitted_light_eV": {"HSE06": 0.35, "DD-r²SCAN": 0.82, "HISS": 0.92}, "its_width_at_0_K_eV": {"DD-r²SCAN": 0.37, "HISS": 0.39}, "absorbed_light_that_frees_the_carrier_eV": {"HSE06": 2.28, "DD-r²SCAN": 2.83, "HISS": 3.03, "r²SCAN": 1.11}, "doubts_on_the_cross_section": "With the coupling at Ag_Zn–N_O(+1) instead, HSE06 gives 1.1e-20 cm².", "direct_multiphonon_cross_section_at_300_K_cm²": {"HSE06": 1.2e-19, "DD-r²SCAN": 8.2e-22, "HISS": 3.7e-22, "r²SCAN": 7.8e-21}, "its_range_among_the_hybrids_in_decades": 2.5, "in_HSE06": {"coupling_eV_per_u½Å": 0.0016, "coupling_taken_at": "Ag_Zn–N_O(+2)", "Sommerfeld_factor_at_300_K": 0.0015, "coefficient_at_300_K_cm³_per_s": 1.1e-12, "cross_section_cm²": {"150 K": 1.1e-20, "450 K": 3.7e-19}, "its_activation_energy_near_300_K_eV": 0.08}}, "agreement_between_methods": {"the_level_lies": {"in the gap's upper half": "HSE06, DD-r²SCAN and HISS", "in the gap's lower half": "r²SCAN"}, "the_lower_barrier_on_the_curves_is": {"neither, within 0.05 eV or both too high": "HSE06", "the electron's": "DD-r²SCAN, HISS and r²SCAN"}, "the_electron's_capture_is": {"inverted": "HSE06, DD-r²SCAN, HISS and r²SCAN"}, "the_hole's_capture_is": {"inverted": "HSE06, DD-r²SCAN and HISS", "not inverted": "r²SCAN"}, "range_of_λ_among_the_hybrids_as_percent_of_its_mean": 9}, "atoms_in_HSE06": {"orbital_that_takes_the_carrier": "By Löwdin's projections at x = 0.5 and one k-point, which can make like atoms differ, it has 25% on Ag1 (mostly s), 12% on N1 (mostly p), 10% on O1 (mostly p), 9% on Zn2 (mostly s) and 8% on Zn3 (mostly s), and 4% on the half of the atoms that is furthest from the defect.", "bonds_and_near_distances_that_change_most_Å_from_+2_to_+1": ["Zn4–Ag1 2.885 → 2.711", "O4–Ag1 2.562 → 2.705", "O3–Ag1 2.253 → 2.329", "O2–Ag1 2.253 → 2.326", "Zn2–O6 1.880 → 1.942", "Zn3–O5 1.880 → 1.941"], "columns": "atom | place at x = 0, in Å from the defect's middle | move to x = 1, in Å | moments at x = 0 and 1, in μB | Bader charges likewise", "nearest_atoms": ["Ag1 | -0.50 0.29 -0.72 | 0.17 -0.11 0.11 | 0.17 -0.03 | 0.62 0.34", "N1 | -0.27 0.16 1.40 | 0.01 -0.01 0.12 | 1.00 0.85 | -0.10 -0.13", "O1 | -1.23 0.72 1.97 | -0.07 0.04 -0.11 | 0.51 0.40 | -0.68 -0.70", "Zn1 | 1.12 -0.66 2.65 | 0.00 0.00 0.05 | 0.08 0.05 | 1.31 1.29", "O2 | -2.58 -0.56 -0.76 | 0.04 0.05 0.02 | 0.03 0.00 | -1.27 -1.28", "O3 | -0.82 2.52 -0.76 | -0.01 -0.07 0.02 | 0.03 0.00 | -1.27 -1.28", "Zn2 | 2.72 0.71 0.08 | -0.33 -0.18 -0.11 | 0.01 -0.08 | 1.25 1.16", "Zn3 | 0.75 -2.72 0.07 | -0.01 0.38 -0.10 | 0.01 -0.08 | 1.26 1.16", "Zn4 | 0.78 -0.45 -3.20 | 0.03 -0.01 0.22 | 0.01 -0.05 | 1.25 1.21", "O4 | -0.87 0.51 -3.25 | 0.03 -0.02 0.00 | -0.01 -0.03 | -1.28 -1.28", "O5 | -0.88 -3.27 -0.69 | 0.03 0.02 0.01 | 0.00 -0.01 | -1.29 -1.30", "O6 | 2.38 2.39 -0.69 | 0.00 -0.04 0.01 | 0.00 -0.01 | -1.29 -1.30"]}, "curves_in_HSE06": {"columns": "x | Q in u½Å | the cell's energy in eV above its own minimum, of Ag_Zn–N_O(+2) | of Ag_Zn–N_O(+1). Brackets mark a point that the curve leaves out, as one charge's electrons are changing their state there or before it, and a dash one that wasn't obtained.", "points": ["-1.82 | -10.71 | 2.627 | –", "-1.38 | -8.12 | 1.426 | –", "-0.93 | -5.48 | 0.617 | (1.912)", "-0.45 | -2.67 | 0.141 | (1.318)", "0.00 | 0.00 | 0.000 | 0.769", "0.25 | 1.47 | 0.042 | 0.481", "0.50 | 2.94 | 0.172 | 0.238", "0.75 | 4.41 | 0.398 | 0.066", "1.00 | 5.88 | 0.738 | 0.000", "1.37 | 8.08 | 1.517 | 0.201", "1.62 | 9.56 | (2.296) | 0.650", "1.87 | 10.99 | (3.238) | 1.459", "2.09 | 12.29 | – | 2.674"]}, "host_crystal": {"primitive_cell_Å": ["3.2354 0.0000 0.0000", "-1.6177 2.8020 0.0000", "0.0000 0.0000 5.2115"], "supercell_matrix": [[2, 4, -1], [1, -3, -1], [-4, -3, -1]], "nearest_image_Å": 12.4, "means_over_directions_in_r²SCAN": {"optical_permittivity": 4.36, "static_permittivity": 9.08, "mean_longitudinal_optical_phonon_meV": 70}, "masses_of_one_band_and_valley_in_HSE06": {"electron": {"density_of_states": 0.25, "harmonic_mean": 0.25}, "hole": {"density_of_states": 1.7, "harmonic_mean": 0.7}}}, "notes_on_the_results": {"notes_with_values_in_HSE06_unless_they_name_another_method": ["Ag_Zn–N_O(+1) is never the lowest charge (a negative U), by at least 0.34 eV: +2 and 0 are equal at 0.96 eV from the valence band's edge.", "In r²SCAN the search's lowest Ag_Zn–N_O(+1) had a net spin of 3 μB, but that method's values here are at HSE06's spin."]}, "run_times": ["HSE06 relaxation and search for lower electronic states in our DFT code, 3 runs (140 atoms): 24 to 31 s each on one H100.", "HSE06 in our DFT code: both charges' relaxations, the points of both curves, and the searches for lower electronic states (140 atoms): 185 s on one H100.", "HSE06 relaxation of the perfect supercell, and band edges in the primitive cell, in our DFT code (140 atoms): 13 s on one H200.", "HSE06 electron–phonon couplings with the band edges in our DFT code (140 atoms): 140 s on one H100.", "DD-r²SCAN in our DFT code: both charges' relaxations, the points of both curves, and the searches for lower electronic states (140 atoms): 233 s on one H100.", "DD-r²SCAN relaxation of the perfect supercell, and band edges in the primitive cell, in our DFT code (140 atoms): 17 s on one H200.", "HISS in our DFT code: both charges' relaxations, the points of both curves, and the searches for lower electronic states (140 atoms): 259 s on one H100.", "HISS relaxation of the perfect supercell, and band edges in the primitive cell, in our DFT code (140 atoms): 26 s on one H200.", "r²SCAN in our DFT code: both charges' relaxations, the points of both curves, and the searches for lower electronic states (140 atoms): 868 s on 32 vCPUs (Intel Xeon 6975P-C).", "r²SCAN relaxation of the perfect supercell, and band edges in the primitive cell, in our DFT code (140 atoms): 12 s on 32 vCPUs (AMD EPYC)."]}